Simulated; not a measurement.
{"formula": "Ti3O5(OH)2", "space_group": "C2/m", "property": "relaxed structure and ground state", "method": {"name": "PBE+D3", "program": "dft", "in_general": "The crystal is relaxed with density functional theory in a plane-wave PAW code, using PBE+D3, with spin. That is PBE, a GGA functional, with the D3(BJ) correction for dispersion forces. DFT starts from a learned potential's guess (PET-MAD or PET-OMat) where that lies near the starting structure, and from the starting structure too where the guess goes far. A few collinear magnetic orders are tried wherever a moment survives, and the relaxation keeps the starting symmetry unless such an order lowers it. All this is at 0 K, for perfectly ordered crystals, without zero-point energy, spin–orbit coupling or a Hubbard U."}, "values": {"volume_Å3_per_atom": 11.56, "density_g_per_cm3": 3.08, "formation_energy_eV_per_atom": -2.475, "band_gap_eV": 3.14, "least_direct_gap_eV": 3.18, "magnetic_order": "none"}, "structure": {"cell": {"a": 15.86, "b": 3.737, "c": 9.47, "beta": 98.6}, "sites": [["Ti", "4i", 0.1227, 0, 0.3483], ["Ti", "4i", 0.1733, 0, 0.0155], ["Ti", "4i", 0.2284, 0, 0.7154], ["O", "4i", 0.0128, 0, 0.3555], ["O", "4i", 0.0779, 0, 0.1142], ["O", "4i", 0.1322, 0, 0.8307], ["O", "4i", 0.1691, 0, 0.5445], ["O", "4i", 0.2398, 0, 0.2445], ["O", "4i", 0.2939, 0, 0.9555], ["O", "4i", 0.3467, 0, 0.6701], ["H", "4i", 0.0162, 0, 0.1012], ["H", "4i", 0.0444, 0, 0.7032]], "relaxed_in": "PBE+D3", "starting_structure": "a calculated one from the Materials Project", "before_relaxation": {"space_group": "C2/m", "cell": {"a": 16.74, "b": 3.778, "c": 9.507, "beta": 100.28}, "sites": [["Ti", "4i", 0.1271, 0, 0.3397], ["Ti", "4i", 0.1771, 0, 0.007], ["Ti", "4i", 0.2311, 0, 0.7113], ["O", "4i", 0.0217, 0, 0.3448], ["O", "4i", 0.0868, 0, 0.1059], ["O", "4i", 0.1393, 0, 0.8204], ["O", "4i", 0.1746, 0, 0.5368], ["O", "4i", 0.2386, 0, 0.2476], ["O", "4i", 0.2925, 0, 0.9601], ["O", "4i", 0.3452, 0, 0.6755], ["H", "4i", 0.0282, 0, 0.0948], ["H", "4i", 0.037, 0, 0.6942]]}}, "notes_on_the_results": {"notes": ["Relaxed Ti₃O₅(OH)₂: space group C2/m, 24 atoms in the primitive cell, 11.56 Å³ per atom, 3.08 g/cm³", "Neighbours: Ti1 has 6 O (4 at 1.75 to 1.94 and 2 at 2.22 to 2.23 Å) [TiO₆ octahedron, uneven bonds, angles 74 to 105°]. Ti2 has 6 O at 1.77 to 2.27 Å [TiO₆ octahedron, uneven bonds, angles 78 to 106°]. Ti3 has 6 O (1 at 1.75, 4 at 1.96 to 2.00 and 1 at 2.35 Å) [TiO₆ octahedron, uneven bonds, angles 75 to 105°]. O1 has 1 H at 0.99 Å and 1 Ti at 1.75 Å. O2 has 1 H at 0.97 Å and 2 Ti at 1.89 and 2.22 Å (Ti–O–Ti 109°). O3 has 1 H at 1.70 Å on another atom and 2 Ti at 1.77 and 2.00 Å (Ti–O–Ti 110°). O4 has 2 Ti at 1.75 and 1.89 Å (170° apart). O5 has 4 Ti (2 at 1.96, 1 at 2.23 and 1 at 2.27 Å, the nearest two 145° apart). O6 has 4 Ti (2 at 1.95, 1 at 2.07 and 1 at 2.35 Å). O7 has 3 Ti (2 at 1.94 and 1 at 1.99 Å). H1 has 1 O at 0.97 Å, and faces 1 O at 2.34 Å (O–H···O 128°). H2 has 1 O at 0.99 Å, and faces 1 O at 1.70 Å (O–H···O 169°). The shortest Ti–Ti distance is 3.09 Å.", "The strongest bonds, judged by their lengths, form layers, and the shortest contact between those is O–H at 1.70 Å. Between atoms other than H it is O–O at 2.68 Å.", "DFT ends in this structure both from the starting structure and from a learned potential's guess.", "Formation energy: −2.475 eV per atom, from ω-Ti (space group P6/mmm; PBE+D3 puts this form 15 meV per atom lower than hcp Ti), O₂ molecules and H₂ molecules.", "Magnetism: no moments survive from a start with parallel spins.", "Band gap (PBE+D3): 3.14 eV, indirect, from a point near k = (0.26, 0.13, 0.23) to the zone-boundary point k = (1, 0, 0). The least direct gap is 3.18 eV, at a point near k = (0.28, 0, 0.23). Here k is in the reciprocal axes of the conventional cell."]}, "run_times": {"this_calculation": ["PBE+D3 single point, 2 runs (24 atoms, 36 k-points, spin-polarised): 11 to 12 s each on 4 vCPUs (AMD EPYC).", "PBE+D3 relaxation, 2 runs (24 atoms): 6 s (144 k-points, 2 steps) and 14 s (36 k-points, 10 steps) on 16 vCPUs (AMD EPYC).", "PBE+D3 relaxation, 2 runs (24 atoms, 24 k-points): 6 s (3 steps) and 16 s (8 steps) on 4 vCPUs (AMD EPYC).", "PBE+D3 single point with band energies, 2 runs (24 atoms, 36 k-points): 5 s (bands at 47 k-points) and 6 s (bands at 89 k-points) on 16 vCPUs (AMD EPYC).", "PBE+D3 single point with band energies (24 atoms, 36 k-points, bands at 15 k-points): 7 s on 4 vCPUs (AMD EPYC).", "s-dftd3, D3 dispersion energies at several volumes (24 atoms): 1 s on 4 vCPUs (AMD EPYC).", "Together these used 12 vCPU-minutes."]}}